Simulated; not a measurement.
{"formula": "RbAgYBr5", "space_group": "C2/c", "property": "refractive index and optical absorption", "method": {"name": "r²SCAN+rVV10 by independent particles, moved to HSE06's gap, without excitons, local fields, phonons or spin–orbit coupling", "program": "dft", "known_error": "In our tests on 54 crystals with direct gaps over 1.2 eV, it missed the refractive index measured below the gap by 3% on average, while Abbe numbers were about a quarter too high, and absorption near the edge was often only half the measured."}, "notes": ["The onsets rest on HSE06's gap, which is too narrow in such halides, and leave out excitons, which lower a real edge and so take back part of that error. In our tests on five, that gap lay from 1.5 eV under the measured edge of absorption to 0.3 above it.", "The remaining notes are on the crystal's structure and ground state.", "r²SCAN+rVV10 puts Cu's and Ag's filled d levels too high, so such a compound's gap is typically 1 to 2 eV too narrow, and can close."], "structure": {"cell": {"a": 8.934, "b": 12.568, "c": 10.269, "beta": 107.94}, "sites": [["Rb", "4e", 0, 0.3631, 0.25], ["Ag", "4e", 0, 0.6718, 0.25], ["Y", "4a", 0, 0, 0], ["Br", "4e", 0, 0.0885, 0.25], ["Br", "8f", 0.1207, 0.1961, 0.6037], ["Br", "8f", 0.1919, 0.4311, 0.9668]], "relaxed_in": "r²SCAN+rVV10", "starting_structure": "a calculated one from the Alexandria database"}, "values": {"refractive_index_at_long_wavelengths": 1.82, "electronic_permittivity": 3.32, "refractive_index_at_589_nm": 1.87, "refractive_index_at_589_nm_by_polarisation": {"at 31° from a": 1.84, "at 49° from c": 1.87, "along b": 1.88}, "birefringence_at_long_wavelengths": 0.029, "birefringence_at_589_nm": 0.035, "abbe_number": 26, "onset_of_direct_absorption_at_1_per_μm_eV": 4.48, "onset_above_band_gap_eV": 0.23, "onset_of_direct_absorption_at_10_per_μm_eV": 4.8, "direct_absorption_at_589_nm_per_μm": 0, "efficiency_of_an_ideal_solar_cell_0.5_μm_thick_by_direct_absorption_percent": 0.0}, "ground_state": {"method": "r²SCAN+rVV10", "program": "dft", "energy_above_hull_meV_per_atom": 48, "magnetic_order": "none"}, "notes_on_the_results": {"notes": ["Every transition is moved up by 0.85 eV, which makes the least direct gap 4.25 eV, as in HSE06. That is also its band gap.", "The transition across r²SCAN+rVV10's least direct gap, at Γ, is weak: its Kane energy 2|p|²/m is 0.41 eV, as a mean over polarisations. The first transition at that point whose mean Kane energy is 1 eV or more lies 0.24 eV higher.", "Some polarisation reaches 1 per μm at 4.31 eV, and at 4.66 eV all of them do, a spread of 0.36 eV. The first polarisation lies at 12° from a and the last nearly perpendicular to the ab plane, 71° apart.", "Up to 11 eV, the mean ε₂, smoothed by 0.1 eV, has peaks of 2.7 at 5.2 eV, 3.0 at 6.3 eV and 3.9 at 9.0 eV."]}, "run_times": {"this_property": ["HSE06 single point with band energies (16 atoms, 12 k-points, bands at 4 k-points): 34 s on 16 vCPUs (Intel Xeon).", "r²SCAN+rVV10 single point with independent-particle optics (16 atoms, 30 k-points, 178 bands, k·p interpolation between the k-points): 3.0 min on 4 vCPUs (Intel Xeon).", "r²SCAN+rVV10 single point with independent-particle optics (16 atoms, 30 k-points, 1 k-point for the optics, 48 empty bands): 81 s on 4 vCPUs (Intel Xeon).", "Together these used 27 vCPU-minutes."]}}